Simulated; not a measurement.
{"formula": "BaLaZn2", "space_group": "P4/mmm", "property": "magnetic ground state among collinear orders", "method": {"name": "r²SCAN", "program": "dft", "known_error": "On metals with no moment on V to Ni or in an f shell in our tests, it told rightly whether a magnet has a net moment or is an antiferromagnet in 4 of 7, gave moments to 7 of 18 that have no magnetic order, and made weak magnets' moments several times too large. Its competing phases and elements may have used any of our builds. Put on one zero, their energies agreed within 0.13 meV per atom in nine of ten, but about one magnetic run in fifty ended in another state."}, "notes": ["The moments are spins alone, and a site's is that within a sphere whose radius is about 0.4 of its atom's shortest bond."], "caution": "Some of these results are doubtful; see the notes after them.", "structure": {"cell": {"a": 3.914, "c": 7.803}, "sites": [["Ba", "1a", 0, 0, 0], ["La", "1b", 0, 0, 0.5], ["Zn", "2h", 0.5, 0.5, 0.2936]], "relaxed_in": "r²SCAN", "starting_structure": "a calculated one from the Alexandria database"}, "values": {"magnetic_order": "ferromagnetic", "kind_of_order_is_decided_in_this_method": false, "net_moment_μB_per_formula_unit": 0.27, "magnetisation_T": 0.026, "site_moments_μB": {"La": 0.11}, "spin_polarisation_at_fermi_level_percent": -5, "list_of_orders": [{"order": "parallel spins", "energy_meV_per_magnetic_atom": 0}, {"order": "no moments", "energy_meV_per_magnetic_atom": 10.0}]}, "ground_state": {"method": "r²SCAN", "program": "dft", "energy_above_hull_meV_per_atom": 50}, "notes_on_the_results": {"notes": ["By their coarse meshes of k-points, the list's energies can be several meV off.", "The polarisation is averaged over about 0.1 eV, and is negative since it favours the minority spin.", "The magnetic order is undecided, since a rougher run with opposed spins, which are slight within the atomic spheres, ended near or below parallel spins and wasn't followed up. The values are for the lowest of the other states. DFT often gives a metal weak moments that the real one lacks, so this one's may not be real.", "No state is clearly lower than this one, of those found from six collinear starts. The list's distances and energies, per La, are from rougher runs with fewer k-points, on the structure relaxed from parallel spins. With the two compared states relaxed and with the full k-points, the best other state lies 14.1 meV per La higher. One rougher run, whose opposed spins are slight within the atomic spheres, ended 1.1 meV per La below parallel spins, and isn't counted among the other states. So parallel spins may lead by less or not at all."]}}